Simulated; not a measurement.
{"formula": "Na6FeS4", "space_group": "P6_3mc", "property": "band gap and magnetic moments under pressure", "method": {"name": "r²SCAN, from cells of slightly less and more volume with the shape and atoms relaxed, at 0 K", "program": "dft", "known_error": "In our tests of r²SCAN on nine mostly stiff crystals without moments, the gap's dE/d ln V was on average 1.0 eV from the measured one and its dE/dP 7 meV per GPa, though a soft crystal's error per GPa can be many times that, and those tests say nothing of a magnet's slopes."}, "notes": ["The remaining notes are on the crystal's structure and ground state.", "r²SCAN can choose the wrong magnetic order, or give one to a crystal that really has none."], "caution": "Some of these results are doubtful; see the notes after them.", "structure": {"cell": {"a": 8.895, "c": 6.883}, "sites": [["Na", "6c", 0.1472, 0.8528, 0], ["Na", "6c", 0.4688, 0.5312, 0.3291], ["Fe", "2b", "1/3", "2/3", 0.7098], ["S", "2b", "1/3", "2/3", 0.0548], ["S", "6c", 0.188, 0.812, 0.6052]], "relaxed_in": "r²SCAN", "starting_structure": "a calculated one from the Materials Project"}, "values": {"gap_slope_with_pressure_meV_per_GPa": -12.2, "gap_slope_with_log_volume_eV": 0.41, "least_direct_gap_slope_with_log_volume_eV": 0.34, "log_moment_slope_with_log_volume": 0.02, "hydrostatic_bulk_modulus_GPa": 33.8}, "ground_state": {"method": "r²SCAN", "program": "dft", "energy_above_hull_meV_per_atom": 25, "band_gap_eV": 0.65, "magnetic_order": "ferrimagnetic"}, "notes_on_the_results": {"notes": ["With 2% less and more volume (steps of 0.02 in ln V), and the shape and atoms relaxed, in the same magnetic order, the pressure changes by +0.71 and −0.65 GPa, which is a bulk modulus of 33.8 GPa. Each 1% of volume changes a by 0.29% and c by 0.42%.", "The r²SCAN gap changes by −8 meV when squeezed and by +9 meV when stretched, so dE/d ln V is 0.41 eV and dE/dP is −12.2 meV per GPa.", "The least direct gap changes by −6 meV when squeezed and by +7 meV when stretched, so its dE/d ln V is 0.34 eV and its dE/dP is −10.0 meV per GPa.", "The integral of the spin density's size, which is 0.37 μB per atom, changes by −0.04% when squeezed and by +0.04% when stretched, so d ln m/d ln V is 0.02.", "Its elastic constants didn't settle whether the structure is mechanically stable, and these results are for it with its symmetry kept.", "A slope of under 1 eV in the volume is within the method's error, so even its sign is unsure.", "The remaining notes are on the crystal's structure and ground state.", "Its opposed Fe moments are equal, as in an antiferromagnet, and it counts as ferrimagnetic only because the cell that was calculated lacks the symmetry that relates their sites in the structure that is given.", "A distortion to a lower symmetry strains the crystal by up to 0.5% and shifts atoms by up to 0.07 Å, which is averaged out in the structure that is given.", "Without a U, the gap in r²SCAN of a compound with moments on an open d shell can be several times too narrow."]}, "run_times": {"this_property": ["r²SCAN relaxation in a fixed cell, 9 runs (44 atoms, 45 k-points, spin-polarised): from 2.8 min (2 steps) to 7.5 min (6 steps) on 16 vCPUs (AMD EPYC), summing to 46 min.", "r²SCAN single point, 3 runs (22 atoms, 96 k-points, spin-polarised): 38 to 51 s each on 16 vCPUs (AMD EPYC), summing to 2.2 min.", "r²SCAN single point with band energies, 3 runs (22 atoms, 96 k-points, bands at 38 k-points, spin-polarised): 45 to 61 s each on 16 vCPUs (AMD EPYC), summing to 2.7 min.", "Together these used 14 vCPU-hours."]}}